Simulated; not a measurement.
{"property": "capture of carriers at a defect's level", "host": "4H-SiC", "formula": "SiC", "space_group": "P6_3mc", "defect": "Si on a site of C next to Ti on a site of Si", "symbol": "Si_C–Ti_Si", "level": "(+2/+1)", "lies_on": "the quasi-cubic site of C and the quasi-cubic site of Si", "series": ["Capture at the levels of Si_C–Ti_Si in 4H-SiC", "Capture at the (+2/+1) level of Si_C in 4H-SiC, alone and with a neighbouring defect", "Capture at the (+2/+1) level of Ti_Si in 4H-SiC, alone and with a neighbouring defect"], "method": "Every value is calculated by DFT, and not measured, in our plane-wave PAW DFT code. Each is under its method's name: the screened hybrid HSE06; DD-r²SCAN, which is r²SCAN with a share of 1/ε∞ = 0.151 of unscreened exact exchange; the middle-range hybrid HISS; or plain r²SCAN, whose gap is too narrow. The cell has 160 sites, on r²SCAN's lattice, with a shifted 2×2×2 k-mesh and smooth cutoffs centred on 390 eV (HSE06, DD-r²SCAN, HISS and r²SCAN). Each charge's start came from a search of many sites, shapes and spins in r²SCAN and HSE06, on an earlier build. HSE06 relaxed those starts. To find two states that a downhill path joins, one charge's structure is then given the other charge and relaxed. Each method relaxed both states at those spins, and followed each along the line through the minima, with closed shells kept unpolarised. Lower electronic states were searched for at both minima's structures, and not at the other points. The points take a looser SCF tolerance than the default, which moved a test's energy by under 0.2 meV. Where the carrier leaves its orbital on the defect, the difference of the two curves is extended as a straight line. Levels have Kumagai and Oba's correction (Phys. Rev. B 89, 195205), and count from that method's own band edges. The ions beyond the cell are added, as a second vibration that a point charge displaces, to the relaxation energies, Huang–Rhys factors, light, barriers and cross-sections. Cross-sections follow Alkauskas, Yan and Van de Walle (Phys. Rev. B 90, 075202), on each method's anharmonic curves. All take HSE06's electron–phonon coupling with the bands within 26 meV of the edge, uncorrected for the cell's charge, and a point charge's Sommerfeld factor at HSE06's harmonic mean mass. That analysis is by our own code. There is no spin–orbit coupling, dispersion term, vibrational entropy or narrowing of the gap by vibrations.", "lab_check": {"result": "This kind missed most of the marks that were set before it was compared with measurements. Only its levels passed. The figures are HSE06's, mostly for Si, Ge and GaN, and no gate oxide or silicon nitride was checked.", "levels": "Passed in HSE06 and DD-r²SCAN, and missed in the other two. 55 of 57 were found, and missed by 0.13 eV on average (10% of the gap), and by up to 0.67. DD-r²SCAN's missed by 0.13, HISS's by 0.18 and r²SCAN's by 0.28. Differences within a host missed by 0.14 eV, which is 90% of their mean size, though those over 0.2 eV had the right sign in 93% of pairs. The only three in oxides (Ga₂O₃ and ZnO) were all about 0.4 eV too shallow (34 to 71% of their depth). HSE06's gaps of GaN and AlN are 8% too narrow, and the other hybrids' 5 to 16% too wide. Oxides' gaps may be further off.", "relaxation_energies": "Missed. 20 were too large by 0.17 eV on average (53% of the measured mean), as an offset and not a factor, and the other hybrids' were larger still. In GaN about 0.07 eV of that comes from how the measured ones are defined. Changes within a host were good to 28%, and those over 0.1 eV had the right sign in 96% of pairs. Ten phonon energies were 37% too low, largely as they leave out the ions beyond the cell.", "light": "Missed. All 16 energies were too low, by 0.45 eV on average (17%; DD-r²SCAN's missed by 12% and HISS's by 11%) and by up to 1.3 in ZnO, though changes over 0.2 eV within a host all had the right sign. Ten widths in GaN were within 11% on average, but their order was unreliable.", "cross_sections": "Missed badly. 30 of 44 got a value. The 16 that release under three times their relaxation energy were off by a median factor of 10, and by up to 10⁵. The other 14 were off by a median factor of about 6,000, and by up to 10¹⁰ or more, nearly all too low, as were all 7 at attractive centres.", "barriers": "Missed. The cross-sections' own had a value for only 11, which missed by 0.02 eV on average, or as much as their size. Of the 16 classical barriers on the curves, 8 were under 0.1 eV, and the rest were 0.12 to 2.3 eV. So a high barrier or a small cross-section here doesn't show that the real capture is slow."}, "known_error": "A random sample, of 69 levels of 25 defects, was repeated in HSE06 in a cell about twice as large, at one k-point. In gaps over 2 eV the levels moved by 0.3% of the gap on average, the relaxation energies by 1.5% of their mean and the barriers by 5% of theirs. In narrower gaps those were 1.3%, 7% and 27%, the last mostly in a few cases. Cross-sections typically moved under twofold, but at worst by over 10⁵ (in Ge). By the later, fuller set of those repeats, about one in nine distances between the minima, and one in seven Huang–Rhys factors, moved by 10% or more. Searching 26 crossings in all coordinates changed their barriers by about 20% of their mean, and lowered 5 by over 0.1 eV. In a small cell, VASP's HSE06 repeated 172 sums of the two relaxation energies to 0.3% of their mean in the wider gaps, and to 0.5% in the narrower. In one more it ended in another electronic state, and was 55% higher. A barrier that rests on an extended curve is rough. Searching 61 defects again, with three times the random moves, found a lower state at 7 of their 183 stable charges (4%).", "definitions": "Q is the mass-weighted distance along the straight line from the higher charge's minimum (x = 0) to the lower's (x = 1). A charge's relaxation energy is its energy at the other's structure above its own minimum. Its phonon energy is from the cell's curvature along Q about that minimum, and its Huang–Rhys factor counts the phonons in its relaxation. A barrier on the curves is the least classical energy at which the two states meet, with the carrier at its band's edge. Tunnelling or a crossing off the line can make a real activation energy far lower, and a repulsive centre's field adds to it. Marcus's is (released − λ)²/4λ, for the mean relaxation energy λ, where the two are within twofold. A capture is inverted if it releases more than the final charge's relaxation energy. Light's energies are vertical ones, between the level and that band's edge. They're given where they lie in the gap and both charges keep the carrier on the defect, and don't show that it glows. A width is at half height, for a Gaussian. It takes one vibration along the line for all those in the cell, and so is narrower than they would give wherever soft and stiff ones both take part. A cross-section is for direct capture by many phonons alone, into one final structure, and is the coefficient over √(3kT/m), with the density-of-states mass. It leaves out capture through excited or hydrogen-like states, other vibrations, Auger capture and light, so a real one can be far larger. The carrier is taken to be in its band, though many oxides trap holes by themselves. A host's atom between the sites, with an empty site beside it, has sometimes just swung aside by about 1 Å, with its bonds whole. A small v is a vacancy.", "notes_with_values_in_HSE06_unless_they_name_another_method": ["Some of these results are doubtful; see the notes after them."], "band_gap_eV": {"HSE06": 3.14, "DD-r²SCAN": 3.5, "HISS": 3.68, "r²SCAN": 2.61}, "level_above_valence_band_eV": {"HSE06": 0.12, "DD-r²SCAN": 0.16, "HISS": 0.23, "r²SCAN": -0.21}, "distance_between_the_minima_u½Å": {"HSE06": 1.03, "DD-r²SCAN": 1.05, "HISS": 1.11, "r²SCAN": 0.93}, "longest_move_of_an_atom_Å": {"HSE06": 0.12, "DD-r²SCAN": 0.12, "HISS": 0.13, "r²SCAN": 0.11}, "part_of_each_relaxation_energy_from_ions_beyond_the_cell_eV": 0.09, "states": [{"charge": 2, "net_spin_μB": 0, "structure_in_HSE06": "One Ti lies 0.97 Å from a 4-fold site of Si, with 4 C at 1.95 to 2.06 Å and 4 Si at 2.51 to 2.60 Å. One Si lies on a 4-fold site of C, with 3 Si at 2.21 Å and 1 Ti at 2.60 Å. Those two atoms are 2.61 Å apart.", "relaxation_energy_eV": {"HSE06": 0.42, "DD-r²SCAN": 0.41, "HISS": 0.51, "r²SCAN": 0.3}, "phonon_energy_meV": {"HSE06": 53, "DD-r²SCAN": 52, "HISS": 55, "r²SCAN": 49}, "Huang_Rhys_factor": {"HSE06": 6.9, "DD-r²SCAN": 6.9, "HISS": 8.3, "r²SCAN": 5.1}}, {"charge": 1, "net_spin_μB": 1, "structure_in_HSE06": "One Ti lies 0.85 Å from a 4-fold site of Si, with 4 C at 1.97 to 2.16 Å and 4 Si at 2.49 to 2.57 Å. One Si lies on a 4-fold site of C, with 3 Si at 2.19 to 2.20 Å and 1 Ti at 2.49 Å. Those two atoms are 2.49 Å apart.", "relaxation_energy_eV": {"HSE06": 0.47, "DD-r²SCAN": 0.47, "HISS": 0.55, "r²SCAN": 0.37}, "phonon_energy_meV": {"HSE06": 55, "DD-r²SCAN": 54, "HISS": 56, "r²SCAN": 52}, "Huang_Rhys_factor": {"HSE06": 7.7, "DD-r²SCAN": 7.8, "HISS": 9.0, "r²SCAN": 6.2}}], "electron_capture": {"reaction": "Si_C–Ti_Si(+2) + e⁻ → Si_C–Ti_Si(+1)", "centre": "attractive", "energy_released_eV": {"HSE06": 3.02, "DD-r²SCAN": 3.34, "HISS": 3.45, "r²SCAN": 2.82}, "barrier_on_the_curves_eV": {"HSE06": "over 2.5", "DD-r²SCAN": "over 2.5", "HISS": "over 2.5", "r²SCAN": "over 2.5"}, "Marcus's_barrier_eV": {"HSE06": "over 2.5", "DD-r²SCAN": "over 2.5", "HISS": "over 2.5", "r²SCAN": "over 2.5"}, "emitted_light_eV": {"HSE06": 2.55, "DD-r²SCAN": 2.87, "HISS": 2.9, "r²SCAN": 2.45}, "its_width_at_0_K_eV": {"HSE06": 0.42, "DD-r²SCAN": 0.42, "HISS": 0.45, "r²SCAN": 0.39}, "doubts_on_the_cross_section": "In HSE06 the capture releases over three times its relaxation energy, where one vibration gives far too little, and other routes usually take over. The coupling is that of one of several orbitals of nearly the same energy, so the carrier's own may differ. An attractive centre often captures much faster through its hydrogen-like states.", "direct_multiphonon_cross_section_at_300_K_cm²": {"HSE06": "under 1e-24", "DD-r²SCAN": "under 1e-24", "HISS": "under 1e-24", "r²SCAN": "under 1e-24"}, "in_HSE06": {"coupling_eV_per_u½Å": 0.0067, "coupling_taken_at": "Si_C–Ti_Si(+1)", "Sommerfeld_factor_at_300_K": 19.0}}, "hole_capture": {"reaction": "Si_C–Ti_Si(+1) + h⁺ → Si_C–Ti_Si(+2)", "centre": "repulsive", "energy_released_eV": {"HSE06": 0.12, "DD-r²SCAN": 0.16, "HISS": 0.23, "r²SCAN": -0.21}, "barrier_on_the_curves_eV": {"HSE06": 0.06, "DD-r²SCAN": 0.04, "HISS": 0.04}, "Marcus's_barrier_eV": {"HSE06": 0.06, "DD-r²SCAN": 0.05, "HISS": 0.04, "r²SCAN": 0.22}, "absorbed_light_that_frees_the_carrier_eV": {"HSE06": 0.59, "DD-r²SCAN": 0.63, "HISS": 0.78, "r²SCAN": 0.16}, "doubts_on_the_cross_section": "With the coupling at Si_C–Ti_Si(+1) instead, HSE06 gives 6.7e-21 cm².", "direct_multiphonon_cross_section_at_300_K_cm²": {"HSE06": 3.1e-19, "DD-r²SCAN": 5.8e-19, "HISS": 6.6e-19}, "its_range_among_the_hybrids_in_decades": 0.3, "in_HSE06": {"coupling_eV_per_u½Å": 0.016, "coupling_taken_at": "Si_C–Ti_Si(+2)", "Sommerfeld_factor_at_300_K": 0.0028, "coefficient_at_300_K_cm³_per_s": 2.9e-12, "cross_section_cm²": {"150 K": 4.5e-20, "450 K": 8.1e-19}, "its_activation_energy_near_300_K_eV": 0.07}}, "agreement_between_methods": {"the_level_lies": {"in the gap's lower half": "HSE06, DD-r²SCAN and HISS", "outside the gap": "r²SCAN"}, "the_lower_barrier_on_the_curves_is": {"the hole's": "HSE06, DD-r²SCAN, HISS and r²SCAN"}, "the_electron's_capture_is": {"inverted": "HSE06, DD-r²SCAN, HISS and r²SCAN"}, "the_hole's_capture_is": {"not inverted": "HSE06, DD-r²SCAN, HISS and r²SCAN"}, "range_of_λ_among_the_hybrids_as_percent_of_its_mean": 19}, "atoms_in_HSE06": {"orbital_that_takes_the_carrier": "By Löwdin's projections at x = 0.5 and one k-point, which can make like atoms differ, it has 33% on Si1 (mostly p) and 16% on Ti1 (mostly d), and 5% on the half of the atoms that is furthest from the defect.", "bonds_and_near_distances_that_change_most_Å_from_+2_to_+1": ["Ti1–Si1 2.605 → 2.494", "C4–Ti1 2.058 → 2.164", "Si7–C1 1.984 → 1.905", "Si6–C2 1.984 → 1.905", "Si5–C3 1.978 → 1.905", "Si5–Ti1 2.509 → 2.568"], "columns": "atom | place at x = 0, in Å from the defect's middle | move to x = 1, in Å | moments at x = 0 and 1, in μB", "nearest_atoms": ["Ti1 | 0.01 0.00 -1.30 | 0.00 0.00 0.12 | 0.00 0.23", "Si1 | -0.01 0.00 1.30 | 0.00 0.00 0.01 | 0.00 0.30", "C1 | -1.66 0.95 -0.92 | -0.04 0.02 -0.06 | 0.00 0.04", "C2 | 0.00 -1.91 -0.92 | 0.00 -0.05 -0.06 | 0.00 0.04", "C3 | 1.66 0.96 -0.93 | 0.04 0.02 -0.06 | 0.00 0.04", "C4 | 0.00 0.00 -3.36 | 0.00 0.00 0.01 | 0.00 0.02", "Si2 | -1.75 -1.01 2.20 | 0.01 0.01 0.01 | 0.00 0.03", "Si3 | 0.00 2.01 2.20 | 0.00 -0.01 0.01 | 0.00 0.03", "Si4 | 1.75 -1.00 2.20 | -0.01 0.01 0.01 | 0.00 0.03", "Si5 | 1.68 0.97 -2.91 | -0.01 -0.01 0.02 | 0.00 0.02", "Si6 | 0.00 -1.93 -2.91 | 0.00 0.01 0.02 | 0.00 0.02", "Si7 | -1.67 0.96 -2.91 | 0.01 0.00 0.02 | 0.00 0.02"]}, "curves_in_HSE06": {"columns": "x | Q in u½Å | the cell's energy in eV above its own minimum, of Si_C–Ti_Si(+2) | of Si_C–Ti_Si(+1). Brackets mark a point that the curve leaves out, as one charge's electrons are changing their state there or before it, and a dash one that wasn't obtained.", "points": ["-2.52 | -2.58 | 2.611 | 4.732", "-1.88 | -1.93 | 1.412 | 3.177", "-1.26 | -1.30 | 0.614 | 1.957", "-0.64 | -0.65 | 0.150 | 1.023", "0.00 | 0.00 | 0.000 | 0.381", "0.25 | 0.26 | 0.022 | 0.214", "0.50 | 0.51 | 0.086 | 0.095", "0.75 | 0.77 | 0.189 | 0.024", "1.00 | 1.03 | 0.329 | 0.000", "1.61 | 1.65 | 0.798 | 0.140", "2.26 | 2.32 | (1.344) | 0.600", "2.92 | 3.00 | – | 1.295", "3.89 | 3.99 | – | 2.895"]}, "host_crystal": {"primitive_cell_Å": ["3.0779 0.0000 0.0000", "-1.5390 2.6655 0.0000", "0.0000 0.0000 10.0772"], "supercell_matrix": [[0, 4, 0], [2, -1, -1], [-5, -2, 0]], "nearest_image_Å": 12.3, "means_over_directions_in_r²SCAN": {"optical_permittivity": 6.64, "static_permittivity": 10.0, "mean_longitudinal_optical_phonon_meV": 121}, "masses_of_one_band_and_valley_in_HSE06": {"electron": {"density_of_states": 0.35, "harmonic_mean": 0.34}, "hole": {"density_of_states": 1.6, "harmonic_mean": 0.68}}}, "notes_on_the_results": {"notes_with_values_in_HSE06_unless_they_name_another_method": ["Si_C–Ti_Si(+2) is never the lowest charge if another defect of the same atoms counts at +3 (a negative U), by at least 0.15 eV: +3 and +1 are equal at 0.27 eV from the valence band's edge.", "In the search for starts Si_C–Ti_Si(+2) had another spin within 0.1 eV, so its spin is undecided.", "At the other charge's structure Si_C–Ti_Si(+2) has a lower electronic state than the one whose values are given: by 0.05 eV in r²SCAN (net spin 1.5 μB).", "In r²SCAN the level lies outside the gap, so one of the two charges would give up its carrier to a band."]}, "run_times": ["HSE06 relaxation and search for lower electronic states in our DFT code, 3 runs (160 atoms): 22 to 27 s each on one H100.", "HSE06 in our DFT code: both charges' relaxations, the points of both curves, and the searches for lower electronic states (160 atoms): 268 s on one H100.", "HSE06 relaxation of the perfect supercell, and band edges in the primitive cell, in our DFT code (160 atoms): 12 s on one H200.", "HSE06 electron–phonon couplings with the band edges in our DFT code (160 atoms): 120 s on one H100.", "DD-r²SCAN in our DFT code: both charges' relaxations, the points of both curves, and the searches for lower electronic states (160 atoms): 334 s on one H100.", "DD-r²SCAN relaxation of the perfect supercell, and band edges in the primitive cell, in our DFT code (160 atoms): 15 s on one H100.", "HISS in our DFT code: both charges' relaxations, the points of both curves, and the searches for lower electronic states (160 atoms): 320 s on one H100.", "HISS relaxation of the perfect supercell, and band edges in the primitive cell, in our DFT code (160 atoms): 33 s on one H200.", "r²SCAN in our DFT code: both charges' relaxations, the points of both curves, and the searches for lower electronic states (160 atoms): 1,047 s on 32 vCPUs (AMD EPYC 9755).", "r²SCAN relaxation of the perfect supercell, and band edges in the primitive cell, in our DFT code (160 atoms): 17 s on 32 vCPUs (AMD EPYC)."]}